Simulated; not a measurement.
{"formula": "BaYbCdSbP", "space_group": "Cmc2_1", "property": "Bader charges", "method": {"name": "r²SCAN+rVV10, with Bader's analysis of the density", "program": "our DFT code", "known_error": "In our tests on over 100 crystals, our DFT code's and VASP's mean charges of an element differed by 0.01 e in the median, and by about 0.3 e at most, in perchlorates, where our DFT code's match a calculation with all the electrons."}, "notes": ["A Bader charge is not an oxidation state: in a salt it's usually smaller, and in an alloy it also counts how the atoms share the space.", "Our own script averages the atoms' charges, and gives any maximum of the density on a bond between two like atoms of a non-metal or metalloid to those atoms.", "Electrons between the atoms, as in an electride, count as an atom's unless the density has a maximum there.", "The values leave out spin–orbit coupling.", "The remaining notes are on the crystal's structure and ground state.", "r²SCAN binds trivalent Yb too weakly, by about 0.6 eV for each Yb atom beyond its usual error, and divalent YbCl₂ by 0.4, in our tests against measurement."], "caution": "The crystal's structure or ground state is in some doubt; see the notes after the results.", "values": {"mean_charges_e": {"Ba": 1.3, "Yb": 1.39, "Cd": 0.16, "Sb": -1.27, "P": -1.59}, "mean_basin_volumes_Å3": {"Ba": 29.2, "Yb": 17.5, "Cd": 22.4, "Sb": 43.9, "P": 31.4}}, "structure": {"cell": {"a": 4.421, "b": 18.488, "c": 7.07}, "sites": [["Ba", "4a", 0, 0.1864, 0], ["Yb", "4a", 0, 0.0204, 0.2928], ["Cd", "4a", 0, 0.4099, 0.1348], ["Sb", "4a", 0, 0.1676, 0.5035], ["P", "4a", 0, 0.4509, 0.5061]], "relaxed_in": "r²SCAN+rVV10", "starting_structure": "a calculated one from the Open Quantum Materials Database"}, "ground_state": {"method": "r²SCAN+rVV10", "program": "our DFT code", "energy_above_hull_meV_per_atom": 44, "magnetic_order": "none"}, "notes_on_the_results": {"notes": ["The remaining notes are on the crystal's structure and ground state.", "r²SCAN puts ytterbium's filled 4f states too high, which often closes a gap. In that functional the crystal's electrons nearly fill whole bands, so the real one may well be a semiconductor.", "Spin–orbit coupling takes the ground state's density of states at the Fermi level from 0.18 to 2.98 per eV per atom. So large a change may come from a sharp peak, and is then unreliable."]}, "run_times": {"this_property": ["Our DFT code, r²SCAN+rVV10 single point with Bader charges (10 atoms, 360 k-points): 46 s on 16 vCPUs (Intel Xeon)."]}}